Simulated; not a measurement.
{"series": "Core levels after adsorption of the compounds MCl4 on amorphous Si₃N₄ with 4.3 F and 4.3 NH per nm²", "what_changes": "the central atom M", "about": "These values are gathered from the members' own records, and the series may have further members that aren't given here. A pair of members is compared in the methods that have both. The methods disagree on it if two put it in opposite orders, each by more than any stated margin, and it's otherwise too close to tell if one is within that margin. Signs are counted likewise. A percentage is null where the mean size is within the margin. Agreement between methods doesn't show that they're right.", "quantities": [{"quantity": "shift of the named atom's line from the free molecule's, in eV", "methods_and_checks": ["Plane-wave PAW DFT in VASP 6.6.1, as the difference of total energies with and without a core hole, corrected on a surface for the hole's periodic images. Each functional takes the same structure, which r²SCAN+rVV10 in our DFT code relaxed, mostly from a learned potential's proposal. Each element's binding energies are tied to one measured line, so the functionals' agreement on their size shows little, and it's their changes between members that test them. The runs have a frozen core, and on our test molecules r²SCAN's 2p shifts of Al, Si, P and S were on average 6 to 7% larger than all-electron PySCF's, by up to 0.6 eV, and some metals' were off by as large a share or more. A small shift whose initial- and final-state parts nearly cancel can be off by a larger one. A member with unlike atoms of an element gives the sort that its note names. Unless the quantity names an element, that atom can be of another element from one member to the next, as the one that binds comes first. Outside metals each face has its own zero, its vacuum level, so a change of binding energy between faces includes that of their potentials, and spectra wouldn't show it as it stands. Members can differ in their site and coverage, and their own records have the known errors."], "members": [{"member": "ZrCl4", "note": "3d5/2 of Zr in ZrCl4, bonded to 4 Cl, and to N of the surface; counted from free ZrCl4's Zr bonded to 4 Cl; its sort is unchecked against measurements", "r²SCAN": -1.91, "HSE06": -1.9, "PBEsol": -1.94}, {"member": "HfCl4", "note": "4f7/2 of Hf in HfCl4, bonded to 4 Cl, and to N of the surface; counted from free HfCl4's Hf bonded to 4 Cl; its sort is unchecked against measurements", "r²SCAN": -1.96, "HSE06": -1.96, "PBEsol": -2.0}], "agreement": {"margin": 0.1, "all methods": {"on_each_member's_sign": {"agree": 2, "disagree": 0}, "on_each_pair's_order": {"agree": 0, "disagree": 0, "too_close_to_tell": 1}}, "HSE06 against r²SCAN": {"on_each_member's_sign": {"agree": 2, "disagree": 0}, "on_each_pair's_order": {"agree": 0, "disagree": 0, "too_close_to_tell": 1}, "mean_difference": 0.005, "mean_absolute_difference_as_percent_of_the_mean_size": 0.3, "mean_absolute_difference_in_changes_between_members_as_percent_of_their_mean_size": null}, "PBEsol against r²SCAN": {"on_each_member's_sign": {"agree": 2, "disagree": 0}, "on_each_pair's_order": {"agree": 0, "disagree": 0, "too_close_to_tell": 1}, "mean_difference": -0.035, "mean_absolute_difference_as_percent_of_the_mean_size": 1.8, "mean_absolute_difference_in_changes_between_members_as_percent_of_their_mean_size": null}}}, {"quantity": "Cl 2p3/2 binding energy from the clean face's vacuum level, in eV", "methods_and_checks": ["Plane-wave PAW DFT in VASP 6.6.1, as the difference of total energies with and without a core hole, corrected on a surface for the hole's periodic images. Each functional takes the same structure, which r²SCAN+rVV10 in our DFT code relaxed, mostly from a learned potential's proposal. Each element's binding energies are tied to one measured line, so the functionals' agreement on their size shows little, and it's their changes between members that test them. The runs have a frozen core, and on our test molecules r²SCAN's 2p shifts of Al, Si, P and S were on average 6 to 7% larger than all-electron PySCF's, by up to 0.6 eV, and some metals' were off by as large a share or more. A small shift whose initial- and final-state parts nearly cancel can be off by a larger one. A member with unlike atoms of an element gives the sort that its note names. Unless the quantity names an element, that atom can be of another element from one member to the next, as the one that binds comes first. Outside metals each face has its own zero, its vacuum level, so a change of binding energy between faces includes that of their potentials, and spectra wouldn't show it as it stands. Members can differ in their site and coverage, and their own records have the known errors."], "members": [{"member": "ZrCl4", "note": "2p3/2 of Cl in ZrCl4, bonded to Zr; its sort is unchecked against measurements", "r²SCAN": 203.88, "HSE06": 203.89, "PBEsol": 203.87}, {"member": "HfCl4", "note": "2p3/2 of Cl in HfCl4, bonded to Hf; its sort is unchecked against measurements", "r²SCAN": 203.92, "HSE06": 203.93, "PBEsol": 203.92}], "agreement": {"margin": 0.1, "all methods": {"on_each_member's_sign": {"agree": 2, "disagree": 0}, "on_each_pair's_order": {"agree": 0, "disagree": 0, "too_close_to_tell": 1}}, "HSE06 against r²SCAN": {"on_each_member's_sign": {"agree": 2, "disagree": 0}, "on_each_pair's_order": {"agree": 0, "disagree": 0, "too_close_to_tell": 1}, "mean_difference": 0.01, "mean_absolute_difference_as_percent_of_the_mean_size": 0.0, "mean_absolute_difference_in_changes_between_members_as_percent_of_their_mean_size": null}, "PBEsol against r²SCAN": {"on_each_member's_sign": {"agree": 2, "disagree": 0}, "on_each_pair's_order": {"agree": 0, "disagree": 0, "too_close_to_tell": 1}, "mean_difference": -0.005, "mean_absolute_difference_as_percent_of_the_mean_size": 0.0, "mean_absolute_difference_in_changes_between_members_as_percent_of_their_mean_size": null}}}, {"quantity": "shift from the substrate's own line, of a surface atom that the species has changed, in eV", "methods_and_checks": ["Plane-wave PAW DFT in VASP 6.6.1, as the difference of total energies with and without a core hole, corrected on a surface for the hole's periodic images. Each functional takes the same structure, which r²SCAN+rVV10 in our DFT code relaxed, mostly from a learned potential's proposal. Each element's binding energies are tied to one measured line, so the functionals' agreement on their size shows little, and it's their changes between members that test them. The runs have a frozen core, and on our test molecules r²SCAN's 2p shifts of Al, Si, P and S were on average 6 to 7% larger than all-electron PySCF's, by up to 0.6 eV, and some metals' were off by as large a share or more. A small shift whose initial- and final-state parts nearly cancel can be off by a larger one. A member with unlike atoms of an element gives the sort that its note names. Unless the quantity names an element, that atom can be of another element from one member to the next, as the one that binds comes first. Outside metals each face has its own zero, its vacuum level, so a change of binding energy between faces includes that of their potentials, and spectra wouldn't show it as it stands. Members can differ in their site and coverage, and their own records have the known errors."], "members": [{"member": "ZrCl4", "note": "1s of surface N bonded to H and 2 Si, and to Zr of the species; its sort is unchecked against measurements", "r²SCAN": 0.58, "HSE06": 0.6, "PBEsol": 0.5}, {"member": "HfCl4", "note": "1s of surface N bonded to H and 2 Si, and to Hf of the species; its sort is unchecked against measurements", "r²SCAN": 0.64, "HSE06": 0.65, "PBEsol": 0.56}], "agreement": {"margin": 0.1, "all methods": {"on_each_member's_sign": {"agree": 2, "disagree": 0}, "on_each_pair's_order": {"agree": 0, "disagree": 0, "too_close_to_tell": 1}}, "HSE06 against r²SCAN": {"on_each_member's_sign": {"agree": 2, "disagree": 0}, "on_each_pair's_order": {"agree": 0, "disagree": 0, "too_close_to_tell": 1}, "mean_difference": 0.015, "mean_absolute_difference_as_percent_of_the_mean_size": 2.5, "mean_absolute_difference_in_changes_between_members_as_percent_of_their_mean_size": null}, "PBEsol against r²SCAN": {"on_each_member's_sign": {"agree": 2, "disagree": 0}, "on_each_pair's_order": {"agree": 0, "disagree": 0, "too_close_to_tell": 1}, "mean_difference": -0.08, "mean_absolute_difference_as_percent_of_the_mean_size": 13.1, "mean_absolute_difference_in_changes_between_members_as_percent_of_their_mean_size": null}}}]}